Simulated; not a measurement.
{"formula": "Ag2HgGeS4", "space_group": "I-42m", "property": "band gap under pressure", "method": {"name": "r²SCAN, from cells of slightly less and more volume with the shape and atoms relaxed, at 0 K", "program": "dft", "known_error": "In our tests of r²SCAN on nine mostly stiff crystals without moments, the gap's dE/d ln V was on average 1.0 eV from the measured one and its dE/dP 7 meV per GPa, though a soft crystal's error per GPa can be many times that."}, "notes": ["The slopes leave out spin–orbit coupling, which can change them.", "The remaining notes are on the crystal's structure and ground state.", "r²SCAN puts Cu's and Ag's filled d levels too high, so such a compound's gap is typically 0.6 to 1.1 eV too narrow, and can close."], "structure": {"cell": {"a": 5.627, "c": 11.701}, "sites": [["Ag", "4d", 0, 0.5, 0.25], ["Hg", "2a", 0, 0, 0], ["Ge", "2b", 0, 0, 0.5], ["S", "8i", 0.2232, 0.2232, 0.3837]], "relaxed_in": "r²SCAN", "starting_structure": "a calculated one from the Alexandria database"}, "values": {"gap_slope_with_pressure_meV_per_GPa": 32.7, "gap_slope_with_log_volume_eV": -1.99, "least_direct_gap_slope_with_log_volume_eV": -1.99, "hydrostatic_bulk_modulus_GPa": 60.9}, "ground_state": {"method": "r²SCAN", "program": "dft", "energy_above_hull_meV_per_atom": 11, "band_gap_eV": 0.55, "band_gap_with_spin_orbit_eV": 0.52, "magnetic_order": "none"}, "notes_on_the_results": {"notes": ["With 2% less and more volume (steps of 0.02 in ln V), and the shape and atoms relaxed, the pressure changes by +1.28 and −1.16 GPa, which is a bulk modulus of 60.9 GPa. Each 1% of volume changes a by 0.35% and c by 0.30%.", "The r²SCAN gap changes by +41 meV when squeezed and by −39 meV when stretched, so dE/d ln V is −1.99 eV and dE/dP is 32.7 meV per GPa.", "The gap stays direct, so the least direct gap has nearly the same slope.", "The remaining notes are on the crystal's structure and ground state.", "The crystal lies 11 meV per atom above another structure of this formula, one from the Materials Project in space group Pc."]}, "run_times": {"this_property": ["r²SCAN relaxation in a fixed cell, 5 runs (8 atoms, 200 k-points): from 13 s (1 step) to 22 s (3 steps) on 4 vCPUs (AMD EPYC), summing to 82 s.", "r²SCAN single point with band energies, 3 runs (8 atoms, 147 k-points): from 11 s (bands at 40 k-points) to 14 s (bands at 37 k-points) on 4 vCPUs (AMD EPYC), summing to 37 s.", "Together these used 7.9 vCPU-minutes."]}}